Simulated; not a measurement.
{"formula": "Y2Pt3Al4Ge", "space_group": "P-4m2", "property": "electric field gradients and quadrupole couplings", "method": {"name": "r²SCAN", "program": "dft", "known_error": "These runs use's own PAW data, which differ from the ground state's."}, "notes": ["The gradients are for atoms at rest. Vzz is the tensor's principal value of largest size. A coupling is the size of eQVzz/h, for the isotope's tabulated quadrupole moment Q (Stone, IAEA, INDC(NDS)-0833, 2021). A site's number counts its element's sites in the structure's order.", "Spin–orbit coupling is left out, which can move the gradients at and beside Pt. In our tests it moved some heavy elements' by next to nothing, and Bi's in Bi₂Se₃ by over half."], "caution": "Some of these results are doubtful; see the notes after them.", "structure": {"cell": {"a": 4.209, "c": 10.432}, "sites": [["Y", "2g", 0, 0.5, 0.2512], ["Pt", "1a", 0, 0, 0], ["Pt", "2g", 0, 0.5, 0.6318], ["Al", "1c", 0.5, 0.5, 0.5], ["Al", "1d", 0, 0, 0.5], ["Al", "2g", 0, 0.5, 0.8622], ["Ge", "1b", 0.5, 0.5, 0]], "relaxed_in": "r²SCAN", "starting_structure": "a calculated one from the Alexandria database"}, "values": {"sites": {"Y": {"Vzz_1e21_V_per_m2": 5.12, "asymmetry": 0.5}, "Pt1": {"Vzz_1e21_V_per_m2": -19.7, "asymmetry": 0.0, "Vzz_axis": "along c"}, "Pt2": {"Vzz_1e21_V_per_m2": -4.8, "asymmetry": 0.69, "Vzz_axis": "at right angles to c"}, "Al1": {"Vzz_1e21_V_per_m2": 0.02}, "Al2": {"Vzz_1e21_V_per_m2": 0.07, "asymmetry": 0.0, "isotope": "27Al", "quadrupole_coupling_size_MHz": 0.262, "highest_NQR_line_MHz": 0.079}, "Al3": {"Vzz_1e21_V_per_m2": 2.04, "asymmetry": 0.29, "isotope": "27Al", "quadrupole_coupling_size_MHz": 7.22, "highest_NQR_line_MHz": 2.13}, "Ge": {"Vzz_1e21_V_per_m2": -11.6, "asymmetry": 0.0, "isotope": "73Ge", "quadrupole_coupling_size_MHz": 54.8, "highest_NQR_line_MHz": 9.13}}}, "ground_state": {"method": "r²SCAN", "program": "dft", "energy_above_hull_meV_per_atom": 85, "magnetic_order": "none"}, "notes_on_the_results": {"notes": ["At Pt2, a coarser mesh of k-points changes the gradient by 6%.", "By Löwdin's projections in the DFT code, Pt1's d orbitals hold 9.07 electrons, and dxy + dx²−y² − (dxz + dyz)/2 − dz² is +0.02, with z along the axis of Vzz; Pt2's d orbitals hold 9.06 electrons, and dxy + dx²−y² − (dxz + dyz)/2 − dz² is −0.01, with z along the axis of Vzz. These counts move charge from anions to cations, so they compare only between sites with like neighbours, and to about 0.03 electron. A positive imbalance makes Vzz more positive, but uneven p orbitals, which aren't counted, often outweigh it.", "The gradient at Pt1 and Pt2 is what is left of large parts that cancel.", "At Y, Al1, Al2, Al3 and Ge, a coarser mesh of k-points may change the gradient by up to a quarter, or by 0.04 × 10²¹ V/m² where it is small.", "We haven't compared a gradient at Pt1 and Pt2 with measurement, so the known error doesn't cover it.", "At Al1 the asymmetry comes out as 0.00, and 27Al's coupling and highest NQR line as 0.081 and 0.024 MHz. Only Vzz is given as a value, and it shows only that the gradient is near zero, since in a metal so small a one may be mostly the k-mesh's noise."]}, "run_times": {"this_property": ["r²SCAN single point with electric field gradients (10 atoms, 2,250 k-points): 2.0 min on 4 vCPUs (Intel Xeon).", "r²SCAN single point with electric field gradients on a coarser k-mesh as a check (10 atoms, 968 k-points): 76 s on 4 vCPUs (Intel Xeon).", "r²SCAN single point (10 atoms, 486 k-points): 26 s on 4 vCPUs (Intel Xeon).", "Together these used 15 vCPU-minutes."]}}